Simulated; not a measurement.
{"formula": "RbRa2Ni2F9", "space_group": "R3m", "property": "refractive index and optical absorption", "method": {"name": "r²SCAN+U by independent particles, moved to HSE06's gap, without excitons, local fields, phonons or spin–orbit coupling", "program": "dft", "known_error": "We have no test on magnets, and in our tests on 54 other crystals with direct gaps over 1.2 eV, it missed the refractive index measured below the gap by 3% on average."}, "notes": ["In a magnet one shift for all transitions is crude, and those within an ion's own shell, which colour many such crystals, are missing.", "The onsets share the error of HSE06's gap. In our tests on 44 magnetic insulators of 3d metals, HSE06 missed the measured gap, mostly an edge of absorption, by 0.7 eV on average, and was usually too wide.", "Coordinates of k are in the reciprocal axes of the conventional cell.", "The remaining notes are on the crystal's structure and ground state.", "Nearly all the compounds of Ra from which the hull is built are copies of like elements' compounds, so a missing competing phase is likelier than usual.", "In our tests on five chlorides and bromides, the gap in r²SCAN with a U was up to 1.5 eV too narrow. We have tested no fluoride, whose gap may be several eV too narrow.", "r²SCAN+U can choose the wrong magnetic order, or give one to a crystal that really has none."], "values": {"refractive_index_at_long_wavelengths": 1.58, "electronic_permittivity": 2.5, "refractive_index_at_589_nm": 1.59, "birefringence_at_long_wavelengths": 0.005, "birefringence_at_589_nm": 0.005, "abbe_number": 82, "onset_of_direct_absorption_at_1_per_μm_eV": 6.42, "onset_above_band_gap_eV": 0.06, "onset_of_direct_absorption_at_10_per_μm_eV": 6.74, "direct_absorption_at_589_nm_per_μm": 0, "efficiency_of_an_ideal_solar_cell_0.5_μm_thick_by_direct_absorption_percent": 0.0}, "structure": {"cell": {"a": 5.854, "c": 21.418}, "sites": [["Rb", "3a", 0, 0, 0], ["Ra", "3a", 0, 0, 0.2149], ["Ra", "3a", 0, 0, 0.4207], ["Ni", "3a", 0, 0, 0.6057], ["Ni", "3a", 0, 0, 0.8244], ["F", "9b", 0.1633, 0.8367, 0.5456], ["F", "9b", 0.1661, 0.8339, 0.3183], ["F", "9b", 0.1655, 0.8345, 0.7771]], "relaxed_in": "r²SCAN+U (U = 2.4 eV on Ni)", "starting_structure": "a guess, made by putting other elements into another crystal's structure, with its cell estimated from like compounds, by learned potentials and a fit to DFT's volumes"}, "ground_state": {"method": "r²SCAN+U", "program": "dft", "energy_above_hull_meV_per_atom": 0, "magnetic_order": "ferrimagnetic"}, "notes_on_the_results": {"notes": ["Every transition is moved up by 1.13 eV, which makes the least direct gap 6.39 eV, as in HSE06. The band gap in HSE06 is 6.37 eV, and without a phonon or the flip of a spin nothing is absorbed between the two.", "The transition across r²SCAN+U's least direct gap, at the zone-boundary point k = (0.5, 0, 0.5), is forbidden or nearly so: its Kane energy 2|p|²/m is under 0.01 eV. The first transition at that point whose mean Kane energy is 1 eV or more lies 2.48 eV higher.", "The polarisations' onsets lie close together: their spread, from where one reaches 1 per μm to where all do, is 0.07 eV.", "Up to 13 eV, the mean ε₂, smoothed by 0.1 eV, has peaks of 0.73 at 6.8 eV, 1.1 at 9.0 eV and 2.3 at 11.7 eV.", "The remaining notes are on the crystal's structure and ground state.", "Its opposed Ni moments are equal, as in an antiferromagnet, and it counts as ferrimagnetic only because no symmetry relates their sites."]}, "run_times": {"this_property": ["HSE06 single point with band energies (14 atoms, 25 k-points, bands at 3 k-points, spin-polarised): 77 s on 16 vCPUs (Intel Xeon).", "r²SCAN+U single point with independent-particle optics, 2 runs (14 atoms, 196 k-points, spin-polarised): 3.1 min (1 k-point for the optics, 48 empty bands) and 30 min (65 empty bands, k·p interpolation between the k-points) on 4 vCPUs (Intel Xeon).", "Together these used 2.5 vCPU-hours."]}}